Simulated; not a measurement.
{"material": "amorphous Ca₀.₉Al₀.₁O₁.₀₅ on GaN", "family": "amorphous insulators on GaN and silicon carbide", "design": {"channel": "GaN", "host": "Ca", "guest": "Al", "share": 0.1, "nitrogen": 0}, "what": "one periodic stack of amorphous Ca₀.₉Al₀.₁O₁.₀₅ and GaN(0001), with two interfaces", "formula": "Al6Ca52Ga120H18N120O70", "method": "Quenched from the melt with the learned potential PET-MAD, and partly relaxed in r²SCAN with the channel's inner planes held. The barriers use this stack's line-up, HSE06 edges for the channel, and dielectric-dependent PBE0 edges for the vibrating glass. The channel is two mirrored halves, whose backs are capped with hydrogen and face each other across a gap.", "check_against_measurements": {"summary": "Barriers for holes were compared with 18 photoemission values from three groups, mostly of simple oxides on GaN. A change of insulator within one group's values was 0.63 eV off, against 1.03 eV for predicting no change, but among the metal oxides alone it was hardly better than predicting no change. Barriers for electrons failed the same check (1.6 eV off, no better than no change), and oxynitrides, the interface's own dipole and the other properties are unchecked.", "properties": {"barrier for holes": {"bar": "missed, with an error in a change of 0.63 eV, where 0.5 was allowed and predicting no change gives 1.03", "least_change_taken_as_resolved": "0.65 eV"}}, "failed": {"barrier for electrons": "an error in a change of 1.63 eV, against a bar of 0.50 and 1.60 for predicting no change"}}, "known_limit": "Against 12 measured cases on GaN and SiC, ten of this method's conduction edges were within about 0.8 eV, as often high as low. MgO's was about 3 eV too low, and that of an oxide of Al and Ti 1.5 eV too high. So a change in the barrier for electrons between insulators was no better than predicting none.", "caveats": ["By our own rule, a cell is partly crystallised if its cations' strongest Bragg peak is over half a perfect crystal's. Glassy ones have 0.15 to 0.4 of it, and some lie between.", "The hybrid's gaps of these glasses can miss those of real films by about 2 eV either way. Silica's is 9.9 eV against a measured 8.9 (Afanas'ev and Stesmans, 2000), and MgO's barriers on GaN are 2.3 eV for holes and 0.1 for electrons, against a measured 1.2 and 2.8 (Supardan and colleagues, 2019)."], "quench_ps": 13.8, "partly_crystallised": false, "strongest_bragg_peak_of_the_cations": 0.379, "barriers_ev": {"electrons": 1.166, "holes": 0.978}, "r2scan_gap_at_one_k_point_ev": 2.234, "largest_force_left_ev_angstrom": 0.036, "structure_from_learned_potential": {"lattice_angstrom": [[9.567, 5.524, 0.0], [-9.567, 5.524, 0.0], [0.0, 0.0, 50.993]], "sites_fractional": [["Ga", 0.0007, 0.5001, 0.5438], ["Ga", 0.1576, 0.8163, 0.5524], ["Ga", 0.0146, 0.0015, 0.5525], ["Ga", 0.1605, 0.3395, 0.5526], ["Ga", 0.3482, 0.6681, 0.5524], ["Ga", 0.3338, 0.1664, 0.5434], ["Ga", 0.4918, 0.4841, 0.5528], ["Ga", 0.6668, 0.8326, 0.5436], ["Ga", 0.4943, 0.0059, 0.5526], ["Ga", 0.6824, 0.3353, 0.5527], ["Ga", 0.8271, 0.6722, 0.5526], ["Ga", 0.8255, 0.1511, 0.5529], ["N", 0.1764, 0.6616, 0.5373], ["N", 0.3217, 0.9908, 0.5378], ["N", 0.1692, 0.1757, 0.5377], ["N", 0.3328, 0.4962, 0.5385], ["N", 0.5027, 0.8424, 0.5376], ["N", 0.5098, 0.3286, 0.5376], ["N", 0.6551, 0.6574, 0.5377], ["N", 0.8424, 0.9952, 0.5376], ["N", 0.6665, 0.1633, 0.5386], ["N", 0.8361, 0.5091, 0.5377], ["N", 0.9991, 0.8297, 0.5384], ["N", 0.9885, 0.3245, 0.5378], ["Ga", 0.1697, 0.6678, 0.4989], ["Ga", 0.3319, 0.9969, 0.4991], ["Ga", 0.1651, 0.1679, 0.499], ["Ga", 0.3333, 0.4995, 0.5003], ["Ga", 0.4985, 0.8345, 0.499], ["Ga", 0.5033, 0.3348, 0.4991], ["Ga", 0.6652, 0.6636, 0.4991], ["Ga", 0.8364, 0.0014, 0.4991], ["Ga", 0.6668, 0.1663, 0.5004], ["Ga", 0.8319, 0.5012, 0.4991], ["Ga", 0.9999, 0.8329, 0.5003], ["Ga", 0.9986, 0.3304, 0.4991], ["N", 0.0, 0.5, 0.4867], ["N", 0.1667, 0.8333, 0.4867], ["N", 0.0, 0.0, 0.4867], ["N", 0.1667, 0.3333, 0.4867], ["N", 0.3333, 0.6667, 0.4867], ["N", 0.3333, 0.1667, 0.4867], ["N", 0.5, 0.5, 0.4867], ["N", 0.6667, 0.8333, 0.4867], ["N", 0.5, 0.0, 0.4867], ["N", 0.6667, 0.3333, 0.4867], ["N", 0.8333, 0.6667, 0.4867], ["N", 0.8333, 0.1667, 0.4867], ["Ga", 0.0, 0.5, 0.4484], ["Ga", 0.1667, 0.8333, 0.4484], ["Ga", 0.0, 0.0, 0.4484], ["Ga", 0.1667, 0.3333, 0.4484], ["Ga", 0.3333, 0.6667, 0.4484], ["Ga", 0.3333, 0.1667, 0.4484], ["Ga", 0.5, 0.5, 0.4484], ["Ga", 0.6667, 0.8333, 0.4484], ["Ga", 0.5, 0.0, 0.4484], ["Ga", 0.6667, 0.3333, 0.4484], ["Ga", 0.8333, 0.6667, 0.4484], ["Ga", 0.8333, 0.1667, 0.4484], ["N", 0.1667, 0.6667, 0.4358], ["N", 0.3333, 1.0, 0.4358], ["N", 0.1667, 0.1667, 0.4358], ["N", 0.3333, 0.5, 0.4358], ["N", 0.5, 0.8333, 0.4358], ["N", 0.5, 0.3333, 0.4358], ["N", 0.6667, 0.6667, 0.4358], ["N", 0.8333, 1.0, 0.4358], ["N", 0.6667, 0.1667, 0.4358], ["N", 0.8333, 0.5, 0.4358], ["N", 0.0, 0.8333, 0.4358], ["N", 1.0, 0.3333, 0.4358], ["Ga", 0.1667, 0.6667, 0.3974], ["Ga", 0.3333, 1.0, 0.3974], ["Ga", 0.1667, 0.1667, 0.3974], ["Ga", 0.3333, 0.5, 0.3974], ["Ga", 0.5, 0.8333, 0.3974], ["Ga", 0.5, 0.3333, 0.3974], ["Ga", 0.6667, 0.6667, 0.3974], ["Ga", 0.8333, 1.0, 0.3974], ["Ga", 0.6667, 0.1667, 0.3974], ["Ga", 0.8333, 0.5, 0.3974], ["Ga", 0.0, 0.8333, 0.3974], ["Ga", 1.0, 0.3333, 0.3974], ["N", 0.0, 0.5, 0.3849], ["N", 0.1667, 0.8333, 0.3849], ["N", 0.0, 0.0, 0.3849], ["N", 0.1667, 0.3333, 0.3849], ["N", 0.3333, 0.6667, 0.3849], ["N", 0.3333, 0.1667, 0.3849], ["N", 0.5, 0.5, 0.3849], ["N", 0.6667, 0.8333, 0.3849], ["N", 0.5, 0.0, 0.3849], ["N", 0.6667, 0.3333, 0.3849], ["N", 0.8333, 0.6667, 0.3849], ["N", 0.8333, 0.1667, 0.3849], ["Ga", 0.0, 0.5, 0.3465], ["Ga", 0.1667, 0.8333, 0.3465], ["Ga", 0.0, 0.0, 0.3465], ["Ga", 0.1667, 0.3333, 0.3465], ["Ga", 0.3333, 0.6667, 0.3465], ["Ga", 0.3333, 0.1667, 0.3465], ["Ga", 0.5, 0.5, 0.3465], ["Ga", 0.6667, 0.8333, 0.3465], ["Ga", 0.5, 0.0, 0.3465], ["Ga", 0.6667, 0.3333, 0.3465], ["Ga", 0.8333, 0.6667, 0.3465], ["Ga", 0.8333, 0.1667, 0.3465], ["N", 0.1667, 0.6667, 0.3339], ["N", 0.3333, 1.0, 0.3339], ["N", 0.1667, 0.1667, 0.3339], ["N", 0.3333, 0.5, 0.3339], ["N", 0.5, 0.8333, 0.3339], ["N", 0.5, 0.3333, 0.3339], ["N", 0.6667, 0.6667, 0.3339], ["N", 0.8333, 1.0, 0.3339], ["N", 0.6667, 0.1667, 0.3339], ["N", 0.8333, 0.5, 0.3339], ["N", 0.0, 0.8333, 0.3339], ["N", 1.0, 0.3333, 0.3339], ["H", 0.3333, 1.0, 0.3139], ["H", 0.1667, 0.1667, 0.3139], ["H", 0.3333, 0.5, 0.3139], ["H", 0.5, 0.8333, 0.3139], ["H", 0.6667, 0.6667, 0.3139], ["H", 0.6667, 0.1667, 0.3139], ["H", 0.8333, 0.5, 0.3139], ["H", 0.0, 0.8333, 0.3139], ["H", 1.0, 0.3333, 0.3139], ["Ga", 0.9984, 0.5012, 0.0014], ["Ga", 0.1707, 0.8398, 0.0], ["Ga", 0.0058, 0.9997, 0.9973], ["Ga", 0.1617, 0.3311, 0.0006], ["Ga", 0.3355, 0.6683, 0.9999], ["Ga", 0.3369, 0.1697, 0.0001], ["Ga", 0.5005, 0.5001, 0.002], ["Ga", 0.6668, 0.8319, 0.9986], ["Ga", 0.4978, 0.996, 0.9986], ["Ga", 0.6679, 0.3368, 0.9996], ["Ga", 0.839, 0.6687, 0.0], ["Ga", 0.832, 0.168, 0.0015], ["N", 0.1675, 0.6698, 0.0121], ["N", 0.3368, 0.0032, 0.0128], ["N", 0.1663, 0.1663, 0.012], ["N", 0.3309, 0.4978, 0.0125], ["N", 0.5036, 0.8328, 0.0125], ["N", 0.5006, 0.3342, 0.0132], ["N", 0.6697, 0.6686, 0.0125], ["N", 0.8363, 0.9992, 0.0104], ["N", 0.6642, 0.1661, 0.0122], ["N", 0.8336, 0.5018, 0.0132], ["N", 0.0022, 0.836, 0.0124], ["N", 0.9983, 0.3343, 0.0137], ["Ga", 0.167, 0.6675, 0.0507], ["Ga", 0.3343, 0.0005, 0.0508], ["Ga", 0.1664, 0.1661, 0.0505], ["Ga", 0.3328, 0.4998, 0.0509], ["Ga", 0.501, 0.8337, 0.0506], ["Ga", 0.5001, 0.3329, 0.0511], ["Ga", 0.6676, 0.6676, 0.0508], ["Ga", 0.8341, 0.9993, 0.0501], ["Ga", 0.6656, 0.1664, 0.0505], ["Ga", 0.833, 0.5001, 0.0511], ["Ga", 0.0004, 0.834, 0.0507], ["Ga", 1.0, 0.3336, 0.0515], ["N", 0.0, 0.5, 0.0635], ["N", 0.1667, 0.8333, 0.0635], ["N", 0.0, 0.0, 0.0635], ["N", 0.1667, 0.3333, 0.0635], ["N", 0.3333, 0.6667, 0.0635], ["N", 0.3333, 0.1667, 0.0635], ["N", 0.5, 0.5, 0.0635], ["N", 0.6667, 0.8333, 0.0635], ["N", 0.5, 0.0, 0.0635], ["N", 0.6667, 0.3333, 0.0635], ["N", 0.8333, 0.6667, 0.0635], ["N", 0.8333, 0.1667, 0.0635], ["Ga", 0.0, 0.5, 0.1019], ["Ga", 0.1667, 0.8333, 0.1019], ["Ga", 0.0, 0.0, 0.1019], ["Ga", 0.1667, 0.3333, 0.1019], ["Ga", 0.3333, 0.6667, 0.1019], ["Ga", 0.3333, 0.1667, 0.1019], ["Ga", 0.5, 0.5, 0.1019], ["Ga", 0.6667, 0.8333, 0.1019], ["Ga", 0.5, 0.0, 0.1019], ["Ga", 0.6667, 0.3333, 0.1019], ["Ga", 0.8333, 0.6667, 0.1019], ["Ga", 0.8333, 0.1667, 0.1019], ["N", 0.1667, 0.6667, 0.1144], ["N", 0.3333, 1.0, 0.1144], ["N", 0.1667, 0.1667, 0.1144], ["N", 0.3333, 0.5, 0.1144], ["N", 0.5, 0.8333, 0.1144], ["N", 0.5, 0.3333, 0.1144], ["N", 0.6667, 0.6667, 0.1144], ["N", 0.8333, 1.0, 0.1144], ["N", 0.6667, 0.1667, 0.1144], ["N", 0.8333, 0.5, 0.1144], ["N", 0.0, 0.8333, 0.1144], ["N", 1.0, 0.3333, 0.1144], ["Ga", 0.1667, 0.6667, 0.1528], ["Ga", 0.3333, 1.0, 0.1528], ["Ga", 0.1667, 0.1667, 0.1528], ["Ga", 0.3333, 0.5, 0.1528], ["Ga", 0.5, 0.8333, 0.1528], ["Ga", 0.5, 0.3333, 0.1528], ["Ga", 0.6667, 0.6667, 0.1528], ["Ga", 0.8333, 1.0, 0.1528], ["Ga", 0.6667, 0.1667, 0.1528], ["Ga", 0.8333, 0.5, 0.1528], ["Ga", 0.0, 0.8333, 0.1528], ["Ga", 1.0, 0.3333, 0.1528], ["N", 0.0, 0.5, 0.1653], ["N", 0.1667, 0.8333, 0.1653], ["N", 0.0, 0.0, 0.1653], ["N", 0.1667, 0.3333, 0.1653], ["N", 0.3333, 0.6667, 0.1653], ["N", 0.3333, 0.1667, 0.1653], ["N", 0.5, 0.5, 0.1653], ["N", 0.6667, 0.8333, 0.1653], ["N", 0.5, 0.0, 0.1653], ["N", 0.6667, 0.3333, 0.1653], ["N", 0.8333, 0.6667, 0.1653], ["N", 0.8333, 0.1667, 0.1653], ["Ga", 0.0, 0.5, 0.2037], ["Ga", 0.1667, 0.8333, 0.2037], ["Ga", 0.0, 0.0, 0.2037], ["Ga", 0.1667, 0.3333, 0.2037], ["Ga", 0.3333, 0.6667, 0.2037], ["Ga", 0.3333, 0.1667, 0.2037], ["Ga", 0.5, 0.5, 0.2037], ["Ga", 0.6667, 0.8333, 0.2037], ["Ga", 0.5, 0.0, 0.2037], ["Ga", 0.6667, 0.3333, 0.2037], ["Ga", 0.8333, 0.6667, 0.2037], ["Ga", 0.8333, 0.1667, 0.2037], ["N", 0.1667, 0.6667, 0.2163], ["N", 0.3333, 1.0, 0.2163], ["N", 0.1667, 0.1667, 0.2163], ["N", 0.3333, 0.5, 0.2163], ["N", 0.5, 0.8333, 0.2163], ["N", 0.5, 0.3333, 0.2163], ["N", 0.6667, 0.6667, 0.2163], ["N", 0.8333, 1.0, 0.2163], ["N", 0.6667, 0.1667, 0.2163], ["N", 0.8333, 0.5, 0.2163], ["N", 0.0, 0.8333, 0.2163], ["N", 1.0, 0.3333, 0.2163], ["H", 0.3333, 1.0, 0.2363], ["H", 0.1667, 0.1667, 0.2363], ["H", 0.3333, 0.5, 0.2363], ["H", 0.5, 0.8333, 0.2363], ["H", 0.6667, 0.6667, 0.2363], ["H", 0.6667, 0.1667, 0.2363], ["H", 0.8333, 0.5, 0.2363], ["H", 0.0, 0.8333, 0.2363], ["H", 1.0, 0.3333, 0.2363], ["Ca", 0.3292, 0.4858, 0.6102], ["O", 0.3051, 0.3686, 0.7859], ["Ca", 0.9368, 0.8105, 0.9201], ["Ca", 0.9973, 0.8962, 0.7787], ["Ca", 0.109, 0.0303, 0.6621], ["O", 0.513, 0.5332, 0.8397], ["O", 0.7459, 0.0387, 0.8579], ["O", 0.3551, 0.9561, 0.8586], ["O", 0.3223, 0.3907, 0.9065], ["O", 0.9677, 0.3448, 0.9185], ["Ca", 0.274, 0.3492, 0.8298], ["O", 0.8947, 0.2728, 0.6391], ["Al", 0.7411, 0.9444, 0.8864], ["O", 0.0135, 0.6726, 0.9102], ["Ca", 0.6509, 0.1591, 0.9437], ["Ca", 0.497, 0.3368, 0.9385], ["Ca", 0.8939, 0.9304, 0.7181], ["Al", 0.7262, 0.9741, 0.7857], ["O", 0.2254, 0.2515, 0.6358], ["Ca", 0.823, 0.4926, 0.9324], ["O", 0.4173, 0.3512, 0.7375], ["O", 0.4811, 0.1787, 0.8027], ["O", 0.6253, 0.772, 0.8782], ["O", 0.1729, 0.3853, 0.7409], ["Ca", 0.6086, 0.1373, 0.7756], ["Al", 0.6729, 0.6519, 0.9532], ["O", 0.8429, 0.7408, 0.7457], ["Ca", 0.4953, 0.8236, 0.9353], ["O", 0.6413, 0.1396, 0.6901], ["Ca", 0.1042, 0.3751, 0.6647], ["Ca", 0.4522, 0.156, 0.8827], ["O", 0.0943, 0.0704, 0.7471], ["Ca", 0.2575, 0.0359, 0.8269], ["Ca", 0.1093, 0.7005, 0.6622], ["O", 0.1762, 0.8645, 0.9641], ["O", 0.5625, 0.9228, 0.637], ["Ca", 0.3153, 0.1562, 0.7704], ["O", 0.6767, 0.8128, 0.9606], ["Ca", 0.1639, 0.1764, 0.8879], ["O", 0.2947, 0.6809, 0.9102], ["Ca", 0.538, 0.5696, 0.7091], ["O", 0.0158, 0.5087, 0.6899], ["O", 0.459, 0.0307, 0.5868], ["O", 0.7912, 0.6967, 0.5868], ["Ca", 0.004, 0.1546, 0.6104], ["O", 0.8326, 0.6705, 0.9637], ["O", 0.5559, 0.9305, 0.7978], ["Ca", 0.4347, 0.3615, 0.6599], ["O", 0.3536, 0.8237, 0.6898], ["O", 0.3395, 0.2255, 0.8562], ["O", 0.8443, 0.1852, 0.9649], ["Ca", 0.2215, 0.8188, 0.8907], ["O", 0.3349, 0.6662, 0.9644], ["Al", 0.3405, 0.4411, 0.7545], ["O", 0.6566, 0.4673, 0.6905], ["O", 0.445, 0.6193, 0.7462], ["Ca", 0.9926, 0.4768, 0.6113], ["O", 0.8918, 0.5911, 0.6378], ["Ca", 0.4459, 0.71, 0.6627], ["Ca", 0.9979, 0.8171, 0.6099], ["Ca", 0.6573, 0.7185, 0.7642], ["Ca", 0.3299, 0.8164, 0.6095], ["O", 0.6658, 0.3454, 0.9642], ["Ca", 0.7825, 0.2368, 0.8852], ["O", 0.988, 0.4882, 0.9647], ["Ca", 0.5239, 0.2457, 0.7127], ["Ca", 0.0598, 0.223, 0.7725], ["Ca", 0.7813, 0.7043, 0.6633], ["O", 0.8771, 0.917, 0.6372], ["O", 0.4436, 0.0473, 0.7442], ["O", 0.1225, 0.7408, 0.5856], ["O", 0.0291, 0.9998, 0.9599], ["Ca", 0.3123, 0.8347, 0.7705], ["O", 0.6845, 0.016, 0.9126], ["Ca", 0.2396, 0.9214, 0.7135], ["Ca", 0.5682, 0.9389, 0.7152], ["Ca", 0.6665, 0.484, 0.6107], ["O", 0.0005, 0.1257, 0.6872], ["O", 0.5357, 0.251, 0.6356], ["O", 0.2004, 0.9209, 0.7893], ["Ca", 0.8568, 0.0232, 0.9409], ["O", 0.677, 0.5989, 0.9211], ["Ca", 0.1585, 0.6793, 0.9446], ["Ca", 0.1616, 0.4628, 0.8919], ["O", 0.6658, 0.8112, 0.6924], ["Al", 0.9881, 0.3395, 0.9524], ["O", 0.3305, 0.1711, 0.9637], ["O", 0.7691, 0.8553, 0.8007], ["Al", 0.1962, 0.0184, 0.9495], ["O", 0.642, 0.251, 0.8557], ["O", 0.1241, 0.365, 0.5868], ["O", 0.8368, 0.1522, 0.7929], ["Ca", 0.3218, 0.4853, 0.9449], ["O", 0.4162, 0.6938, 0.5861], ["O", 0.1585, 0.7257, 0.7384], ["Ca", 0.6675, 0.8137, 0.6114], ["O", 0.3326, 0.4816, 0.6861], ["O", 0.2102, 0.5906, 0.6365], ["Ca", 0.5599, 0.046, 0.836], ["Ca", 0.7909, 0.376, 0.6686], ["O", 0.5658, 0.6053, 0.6379], ["O", 0.0118, 0.82, 0.6907], ["Ca", 0.5552, 0.3523, 0.8314], ["Ca", 0.6097, 0.7623, 0.8344], ["O", 0.5135, 0.5137, 0.9654], ["Ca", 0.666, 0.1541, 0.6109], ["O", 0.497, 0.9768, 0.9633], ["O", 0.7535, 0.3627, 0.5864], ["O", 0.4596, 0.4134, 0.5862], ["Ca", 0.2001, 0.2378, 0.7124], ["O", 0.7112, 0.9446, 0.7514], ["O", 0.0939, 0.3028, 0.8595], ["O", 0.6309, 0.2853, 0.9115], ["O", 0.1328, 0.3314, 0.9644], ["O", 0.226, 0.9313, 0.6363], ["Ca", 0.7872, 0.0416, 0.6643], ["Ca", 0.3291, 0.1411, 0.6098], ["Ca", 0.5308, 0.5474, 0.8848], ["Ca", 0.9363, 0.1284, 0.8319], ["O", 0.105, 0.1138, 0.8103], ["O", 0.2117, 0.0136, 0.9147], ["O", 0.3251, 0.1381, 0.6893], ["Ca", 0.4483, 0.0353, 0.6614], ["Ca", 0.216, 0.5815, 0.7167], ["O", 0.0829, 0.0272, 0.5862], ["Ca", 0.9409, 0.6397, 0.7205], ["O", 0.9088, 0.9803, 0.899], ["O", 0.7959, 0.0824, 0.5865]]}, "structure_after_r2scan": {"lattice_angstrom": [[9.567, 5.524, 0.0], [-9.567, 5.524, 0.0], [0.0, 0.0, 50.993]], "sites_fractional": [["Ga", 0.0007, 0.5005, 0.5446], ["Ga", 0.158, 0.8175, 0.5524], ["Ga", 0.0146, 0.003, 0.5525], ["Ga", 0.1614, 0.3409, 0.5525], ["Ga", 0.3481, 0.6696, 0.5524], ["Ga", 0.3339, 0.167, 0.544], ["Ga", 0.4924, 0.4854, 0.5527], ["Ga", 0.6669, 0.8331, 0.5443], ["Ga", 0.495, 0.0074, 0.5526], ["Ga", 0.6825, 0.3368, 0.5527], ["Ga", 0.8278, 0.6736, 0.5526], ["Ga", 0.8261, 0.1523, 0.5529], ["N", 0.1758, 0.6624, 0.5374], ["N", 0.3223, 0.9919, 0.5378], ["N", 0.1698, 0.1767, 0.5377], ["N", 0.3337, 0.4979, 0.5384], ["N", 0.5034, 0.8435, 0.5376], ["N", 0.5094, 0.3294, 0.5377], ["N", 0.6558, 0.6587, 0.5377], ["N", 0.842, 0.996, 0.5377], ["N", 0.6674, 0.165, 0.5386], ["N", 0.8368, 0.5101, 0.5377], ["N", 0.9999, 0.8313, 0.5384], ["N", 0.9892, 0.3257, 0.5378], ["Ga", 0.1696, 0.6677, 0.4992], ["Ga", 0.3318, 0.9971, 0.4993], ["Ga", 0.1653, 0.1683, 0.4993], ["Ga", 0.3334, 0.4998, 0.5004], ["Ga", 0.4988, 0.8349, 0.4993], ["Ga", 0.5033, 0.3348, 0.4993], ["Ga", 0.6652, 0.6639, 0.4993], ["Ga", 0.8363, 0.0013, 0.4993], ["Ga", 0.6669, 0.1666, 0.5005], ["Ga", 0.8322, 0.5016, 0.4993], ["Ga", 0.9999, 0.8331, 0.5003], ["Ga", 0.9985, 0.3307, 0.4994], ["N", 0.0, 0.5, 0.4867], ["N", 0.1667, 0.8333, 0.4867], ["N", 0.0, 0.0, 0.4867], ["N", 0.1667, 0.3333, 0.4867], ["N", 0.3333, 0.6667, 0.4867], ["N", 0.3333, 0.1667, 0.4867], ["N", 0.5, 0.5, 0.4867], ["N", 0.6667, 0.8333, 0.4867], ["N", 0.5, 0.0, 0.4867], ["N", 0.6667, 0.3333, 0.4867], ["N", 0.8333, 0.6667, 0.4867], ["N", 0.8333, 0.1667, 0.4867], ["Ga", 0.0, 0.5, 0.4484], ["Ga", 0.1667, 0.8333, 0.4484], ["Ga", 0.0, 0.0, 0.4484], ["Ga", 0.1667, 0.3333, 0.4484], ["Ga", 0.3333, 0.6667, 0.4484], ["Ga", 0.3333, 0.1667, 0.4484], ["Ga", 0.5, 0.5, 0.4484], ["Ga", 0.6667, 0.8333, 0.4484], ["Ga", 0.5, 0.0, 0.4484], ["Ga", 0.6667, 0.3333, 0.4484], ["Ga", 0.8333, 0.6667, 0.4484], ["Ga", 0.8333, 0.1667, 0.4484], ["N", 0.1667, 0.6667, 0.4358], ["N", 0.3333, 1.0, 0.4358], ["N", 0.1667, 0.1667, 0.4358], ["N", 0.3333, 0.5, 0.4358], ["N", 0.5, 0.8333, 0.4358], ["N", 0.5, 0.3333, 0.4358], ["N", 0.6667, 0.6667, 0.4358], ["N", 0.8333, 1.0, 0.4358], ["N", 0.6667, 0.1667, 0.4358], ["N", 0.8333, 0.5, 0.4358], ["N", 0.0, 0.8333, 0.4358], ["N", 1.0, 0.3333, 0.4358], ["Ga", 0.1667, 0.6667, 0.3974], ["Ga", 0.3333, 1.0, 0.3974], ["Ga", 0.1667, 0.1667, 0.3974], ["Ga", 0.3333, 0.5, 0.3974], ["Ga", 0.5, 0.8333, 0.3974], ["Ga", 0.5, 0.3333, 0.3974], ["Ga", 0.6667, 0.6667, 0.3974], ["Ga", 0.8333, 1.0, 0.3974], ["Ga", 0.6667, 0.1667, 0.3974], ["Ga", 0.8333, 0.5, 0.3974], ["Ga", 0.0, 0.8333, 0.3974], ["Ga", 1.0, 0.3333, 0.3974], ["N", 0.0, 0.5, 0.3849], ["N", 0.1667, 0.8333, 0.3849], ["N", 0.0, 0.0, 0.3849], ["N", 0.1667, 0.3333, 0.3849], ["N", 0.3333, 0.6667, 0.3849], ["N", 0.3333, 0.1667, 0.3849], ["N", 0.5, 0.5, 0.3849], ["N", 0.6667, 0.8333, 0.3849], ["N", 0.5, 0.0, 0.3849], ["N", 0.6667, 0.3333, 0.3849], ["N", 0.8333, 0.6667, 0.3849], ["N", 0.8333, 0.1667, 0.3849], ["Ga", 0.0, 0.5, 0.3465], ["Ga", 0.1667, 0.8333, 0.3465], ["Ga", 0.0, 0.0, 0.3465], ["Ga", 0.1667, 0.3333, 0.3465], ["Ga", 0.3333, 0.6667, 0.3465], ["Ga", 0.3333, 0.1667, 0.3465], ["Ga", 0.5, 0.5, 0.3465], ["Ga", 0.6667, 0.8333, 0.3465], ["Ga", 0.5, 0.0, 0.3465], ["Ga", 0.6667, 0.3333, 0.3465], ["Ga", 0.8333, 0.6667, 0.3465], ["Ga", 0.8333, 0.1667, 0.3465], ["N", 0.1667, 0.6667, 0.3339], ["N", 0.3333, 1.0, 0.3339], ["N", 0.1667, 0.1667, 0.3339], ["N", 0.3333, 0.5, 0.3339], ["N", 0.5, 0.8333, 0.3339], ["N", 0.5, 0.3333, 0.3339], ["N", 0.6667, 0.6667, 0.3339], ["N", 0.8333, 1.0, 0.3339], ["N", 0.6667, 0.1667, 0.3339], ["N", 0.8333, 0.5, 0.3339], ["N", 0.0, 0.8333, 0.3339], ["N", 1.0, 0.3333, 0.3339], ["H", 0.3333, 1.0, 0.3139], ["H", 0.1667, 0.1667, 0.3139], ["H", 0.3333, 0.5, 0.3139], ["H", 0.5, 0.8333, 0.3139], ["H", 0.6667, 0.6667, 0.3139], ["H", 0.6667, 0.1667, 0.3139], ["H", 0.8333, 0.5, 0.3139], ["H", 0.0, 0.8333, 0.3139], ["H", 1.0, 0.3333, 0.3139], ["Ga", 0.9974, 0.5017, 0.0014], ["Ga", 0.1694, 0.8404, 0.0], ["Ga", 0.0045, 0.0002, 0.9974], ["Ga", 0.1604, 0.3314, 0.0004], ["Ga", 0.3343, 0.669, 0.9997], ["Ga", 0.3357, 0.1696, 0.0], ["Ga", 0.4989, 0.5002, 0.0021], ["Ga", 0.6656, 0.8318, 0.9986], ["Ga", 0.4969, 0.9964, 0.9985], ["Ga", 0.6669, 0.3373, 0.9996], ["Ga", 0.8377, 0.669, 0.9999], ["Ga", 0.8311, 0.1685, 0.0016], ["N", 0.1666, 0.6705, 0.012], ["N", 0.3359, 0.0034, 0.0128], ["N", 0.1655, 0.1669, 0.012], ["N", 0.3295, 0.4984, 0.0124], ["N", 0.5027, 0.8332, 0.0124], ["N", 0.4995, 0.3344, 0.0131], ["N", 0.6688, 0.6689, 0.0125], ["N", 0.8352, 0.9994, 0.0104], ["N", 0.6635, 0.1666, 0.0123], ["N", 0.8328, 0.5025, 0.0132], ["N", 0.001, 0.8364, 0.0124], ["N", 0.9976, 0.3349, 0.0137], ["Ga", 0.1669, 0.6677, 0.0506], ["Ga", 0.3342, 0.0006, 0.0507], ["Ga", 0.1663, 0.1663, 0.0504], ["Ga", 0.3324, 0.4998, 0.0508], ["Ga", 0.5008, 0.8337, 0.0505], ["Ga", 0.4999, 0.3329, 0.0511], ["Ga", 0.6675, 0.6677, 0.0508], ["Ga", 0.8339, 0.9992, 0.0501], ["Ga", 0.6653, 0.1664, 0.0505], ["Ga", 0.8329, 0.5003, 0.0511], ["Ga", 0.0002, 0.834, 0.0506], ["Ga", 0.9999, 0.3337, 0.0515], ["N", 0.0, 0.5, 0.0635], ["N", 0.1667, 0.8333, 0.0635], ["N", 0.0, 0.0, 0.0635], ["N", 0.1667, 0.3333, 0.0635], ["N", 0.3333, 0.6667, 0.0635], ["N", 0.3333, 0.1667, 0.0635], ["N", 0.5, 0.5, 0.0635], ["N", 0.6667, 0.8333, 0.0635], ["N", 0.5, 0.0, 0.0635], ["N", 0.6667, 0.3333, 0.0635], ["N", 0.8333, 0.6667, 0.0635], ["N", 0.8333, 0.1667, 0.0635], ["Ga", 0.0, 0.5, 0.1019], ["Ga", 0.1667, 0.8333, 0.1019], ["Ga", 0.0, 0.0, 0.1019], ["Ga", 0.1667, 0.3333, 0.1019], ["Ga", 0.3333, 0.6667, 0.1019], ["Ga", 0.3333, 0.1667, 0.1019], ["Ga", 0.5, 0.5, 0.1019], ["Ga", 0.6667, 0.8333, 0.1019], ["Ga", 0.5, 0.0, 0.1019], ["Ga", 0.6667, 0.3333, 0.1019], ["Ga", 0.8333, 0.6667, 0.1019], ["Ga", 0.8333, 0.1667, 0.1019], ["N", 0.1667, 0.6667, 0.1144], ["N", 0.3333, 1.0, 0.1144], ["N", 0.1667, 0.1667, 0.1144], ["N", 0.3333, 0.5, 0.1144], ["N", 0.5, 0.8333, 0.1144], ["N", 0.5, 0.3333, 0.1144], ["N", 0.6667, 0.6667, 0.1144], ["N", 0.8333, 1.0, 0.1144], ["N", 0.6667, 0.1667, 0.1144], ["N", 0.8333, 0.5, 0.1144], ["N", 0.0, 0.8333, 0.1144], ["N", 1.0, 0.3333, 0.1144], ["Ga", 0.1667, 0.6667, 0.1528], ["Ga", 0.3333, 1.0, 0.1528], ["Ga", 0.1667, 0.1667, 0.1528], ["Ga", 0.3333, 0.5, 0.1528], ["Ga", 0.5, 0.8333, 0.1528], ["Ga", 0.5, 0.3333, 0.1528], ["Ga", 0.6667, 0.6667, 0.1528], ["Ga", 0.8333, 1.0, 0.1528], ["Ga", 0.6667, 0.1667, 0.1528], ["Ga", 0.8333, 0.5, 0.1528], ["Ga", 0.0, 0.8333, 0.1528], ["Ga", 1.0, 0.3333, 0.1528], ["N", 0.0, 0.5, 0.1653], ["N", 0.1667, 0.8333, 0.1653], ["N", 0.0, 0.0, 0.1653], ["N", 0.1667, 0.3333, 0.1653], ["N", 0.3333, 0.6667, 0.1653], ["N", 0.3333, 0.1667, 0.1653], ["N", 0.5, 0.5, 0.1653], ["N", 0.6667, 0.8333, 0.1653], ["N", 0.5, 0.0, 0.1653], ["N", 0.6667, 0.3333, 0.1653], ["N", 0.8333, 0.6667, 0.1653], ["N", 0.8333, 0.1667, 0.1653], ["Ga", 0.0, 0.5, 0.2037], ["Ga", 0.1667, 0.8333, 0.2037], ["Ga", 0.0, 0.0, 0.2037], ["Ga", 0.1667, 0.3333, 0.2037], ["Ga", 0.3333, 0.6667, 0.2037], ["Ga", 0.3333, 0.1667, 0.2037], ["Ga", 0.5, 0.5, 0.2037], ["Ga", 0.6667, 0.8333, 0.2037], ["Ga", 0.5, 0.0, 0.2037], ["Ga", 0.6667, 0.3333, 0.2037], ["Ga", 0.8333, 0.6667, 0.2037], ["Ga", 0.8333, 0.1667, 0.2037], ["N", 0.1667, 0.6667, 0.2163], ["N", 0.3333, 1.0, 0.2163], ["N", 0.1667, 0.1667, 0.2163], ["N", 0.3333, 0.5, 0.2163], ["N", 0.5, 0.8333, 0.2163], ["N", 0.5, 0.3333, 0.2163], ["N", 0.6667, 0.6667, 0.2163], ["N", 0.8333, 1.0, 0.2163], ["N", 0.6667, 0.1667, 0.2163], ["N", 0.8333, 0.5, 0.2163], ["N", 0.0, 0.8333, 0.2163], ["N", 1.0, 0.3333, 0.2163], ["H", 0.3333, 1.0, 0.2363], ["H", 0.1667, 0.1667, 0.2363], ["H", 0.3333, 0.5, 0.2363], ["H", 0.5, 0.8333, 0.2363], ["H", 0.6667, 0.6667, 0.2363], ["H", 0.6667, 0.1667, 0.2363], ["H", 0.8333, 0.5, 0.2363], ["H", 0.0, 0.8333, 0.2363], ["H", 1.0, 0.3333, 0.2363], ["Ca", 0.3312, 0.4914, 0.6103], ["O", 0.3015, 0.3776, 0.7859], ["Ca", 0.9373, 0.815, 0.9207], ["Ca", 0.9998, 0.9129, 0.7786], ["Ca", 0.1118, 0.0391, 0.6623], ["O", 0.51, 0.5372, 0.8404], ["O", 0.737, 0.0323, 0.8574], ["O", 0.3468, 0.9568, 0.8579], ["O", 0.3113, 0.3913, 0.9061], ["O", 0.9607, 0.3447, 0.9187], ["Ca", 0.2694, 0.3539, 0.8296], ["O", 0.8968, 0.2809, 0.6392], ["Al", 0.7375, 0.9451, 0.8867], ["O", 0.0089, 0.6735, 0.9102], ["Ca", 0.6505, 0.1611, 0.9436], ["Ca", 0.4953, 0.3373, 0.9387], ["Ca", 0.8972, 0.9419, 0.7181], ["Al", 0.723, 0.9861, 0.7846], ["O", 0.2276, 0.2595, 0.6356], ["Ca", 0.8192, 0.493, 0.9321], ["O", 0.4195, 0.3627, 0.7378], ["O", 0.4786, 0.1897, 0.8033], ["O", 0.6219, 0.7713, 0.8799], ["O", 0.1756, 0.3974, 0.7408], ["Ca", 0.6113, 0.1581, 0.7757], ["Al", 0.6691, 0.6507, 0.9532], ["O", 0.8482, 0.752, 0.746], ["Ca", 0.4931, 0.8253, 0.9349], ["O", 0.6448, 0.1503, 0.6897], ["Ca", 0.1068, 0.3847, 0.6649], ["Ca", 0.4443, 0.1538, 0.8827], ["O", 0.0967, 0.084, 0.747], ["Ca", 0.2547, 0.0437, 0.8265], ["Ca", 0.113, 0.7117, 0.6625], ["O", 0.1732, 0.8648, 0.964], ["O", 0.5638, 0.9314, 0.6368], ["Ca", 0.3169, 0.171, 0.7702], ["O", 0.6743, 0.8124, 0.9604], ["Ca", 0.157, 0.1778, 0.8875], ["O", 0.2898, 0.6823, 0.9098], ["Ca", 0.5385, 0.5777, 0.7091], ["O", 0.0186, 0.5202, 0.6901], ["O", 0.4609, 0.0355, 0.5866], ["O", 0.7934, 0.7009, 0.5866], ["Ca", 0.0061, 0.1602, 0.6105], ["O", 0.8295, 0.6702, 0.9635], ["O", 0.5518, 0.9469, 0.795], ["Ca", 0.4369, 0.3692, 0.6599], ["O", 0.358, 0.836, 0.6896], ["O", 0.3356, 0.2298, 0.8565], ["O", 0.8425, 0.1861, 0.9651], ["Ca", 0.2148, 0.8177, 0.89], ["O", 0.3324, 0.6686, 0.9642], ["Al", 0.3425, 0.4531, 0.7547], ["O", 0.6548, 0.4758, 0.6897], ["O", 0.4485, 0.6303, 0.7462], ["Ca", 0.9952, 0.4866, 0.612], ["O", 0.8942, 0.5997, 0.638], ["Ca", 0.4481, 0.7192, 0.6628], ["Ca", 0.9991, 0.8225, 0.61], ["Ca", 0.6613, 0.7317, 0.7638], ["Ca", 0.3315, 0.8222, 0.6096], ["O", 0.6639, 0.3459, 0.9643], ["Ca", 0.7739, 0.2332, 0.8852], ["O", 0.986, 0.4895, 0.9648], ["Ca", 0.5272, 0.2575, 0.7125], ["Ca", 0.0586, 0.2353, 0.7718], ["Ca", 0.7818, 0.7128, 0.6635], ["O", 0.8802, 0.9259, 0.6372], ["O", 0.4484, 0.0653, 0.7439], ["O", 0.1234, 0.7445, 0.5858], ["O", 0.026, 0.0004, 0.9601], ["Ca", 0.3198, 0.8543, 0.7702], ["O", 0.6825, 0.0189, 0.9126], ["Ca", 0.2454, 0.9348, 0.7133], ["Ca", 0.573, 0.9514, 0.7149], ["Ca", 0.6678, 0.4897, 0.6108], ["O", 0.0046, 0.1366, 0.687], ["O", 0.5379, 0.2587, 0.6353], ["O", 0.2015, 0.934, 0.7889], ["Ca", 0.8541, 0.0246, 0.9409], ["O", 0.6678, 0.5915, 0.9214], ["Ca", 0.1547, 0.6803, 0.9443], ["Ca", 0.1533, 0.4626, 0.8917], ["O", 0.6687, 0.8217, 0.6918], ["Al", 0.985, 0.3405, 0.9525], ["O", 0.3285, 0.1702, 0.9637], ["O", 0.7649, 0.8688, 0.8008], ["Al", 0.1927, 0.0187, 0.9496], ["O", 0.6345, 0.2473, 0.8559], ["O", 0.1267, 0.3692, 0.5866], ["O", 0.8336, 0.1641, 0.7924], ["Ca", 0.319, 0.488, 0.9446], ["O", 0.4155, 0.698, 0.5861], ["O", 0.1653, 0.7399, 0.7383], ["Ca", 0.6701, 0.8232, 0.6119], ["O", 0.3336, 0.4897, 0.6862], ["O", 0.2129, 0.5993, 0.6366], ["Ca", 0.552, 0.0466, 0.8351], ["Ca", 0.7939, 0.386, 0.6689], ["O", 0.5668, 0.6131, 0.6378], ["O", 0.0168, 0.832, 0.6908], ["Ca", 0.5526, 0.3572, 0.8327], ["Ca", 0.6165, 0.767, 0.8359], ["O", 0.5094, 0.5136, 0.9656], ["Ca", 0.6676, 0.1598, 0.6109], ["O", 0.4977, 0.9788, 0.9633], ["O", 0.7533, 0.3672, 0.5864], ["O", 0.4609, 0.4172, 0.5863], ["Ca", 0.2033, 0.25, 0.7123], ["O", 0.7209, 0.9556, 0.7505], ["O", 0.087, 0.3047, 0.8593], ["O", 0.6237, 0.2823, 0.9114], ["O", 0.1309, 0.3335, 0.9642], ["O", 0.2274, 0.9382, 0.6363], ["Ca", 0.7912, 0.0524, 0.6643], ["Ca", 0.3311, 0.1491, 0.6101], ["Ca", 0.5218, 0.5462, 0.8853], ["Ca", 0.9287, 0.1319, 0.8311], ["O", 0.1006, 0.1211, 0.8101], ["O", 0.2039, 0.0106, 0.9148], ["O", 0.3288, 0.1501, 0.6889], ["Ca", 0.4515, 0.045, 0.6612], ["Ca", 0.2195, 0.5932, 0.7169], ["O", 0.0828, 0.0312, 0.5862], ["Ca", 0.9485, 0.6547, 0.7207], ["O", 0.9055, 0.9818, 0.899], ["O", 0.797, 0.0859, 0.5867]]}, "definitions": "The barrier for holes is the channel's valence edge less the insulator's, and that for electrons is the insulator's conduction edge less the channel's. By our own rule, the glass's valence edge passes over one filled level for every 20 anions, which in oxides usually puts it 0.2 to 0.7 eV under the highest, and with nitrogen can put it further. Its conduction edge passes over up to as many empty levels that are spread over fewer than ten atoms.", "run_times": ["r²SCAN and HSE06 on the channel's crystal (4 atoms): 11 s on 16 vCPUs (Intel Xeon).", "melt, quench and vibrations of the glass with PET-MAD, 6 runs (113 atoms): 914 to 3,038 s each on 4 vCPUs (AMD EPYC, Intel Xeon).", "r²SCAN relaxation of the glass in the DFT code, 6 runs (113 atoms): 83 to 1,224 s each on 16 vCPUs (AMD EPYC, Intel Xeon).", "levels of the glass in the DFT code, once with HSE06 and twice with dielectric-dependent PBE0, 6 runs (113 atoms): 298 to 519 s each on 16 vCPUs (AMD EPYC, Intel Xeon).", "melt and quench of the insulator on the channel with PET-MAD, 10 runs (296 atoms): 811 to 6,843 s each on 16 vCPUs (AMD EPYC, Intel Xeon).", "r²SCAN relaxation of the stack in the DFT code, 10 runs (386 atoms): 426 to 1,309 s each on 16 vCPUs (AMD EPYC, Intel Xeon)."]}